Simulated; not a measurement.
{"property": "XPS core-level shifts at a defect", "host": "4H-SiC", "formula": "SiC", "space_group": "P6_3mc", "defect": "Al on a site of Si next to P on a site of C", "symbol": "Al_Si–P_C(0)", "charge": 0, "series": ["Core-level shifts of P in 4H-SiC", "Core-level shifts of Al in 4H-SiC", "Core-level shifts of the host's atoms around a guest on a site of Si next to P on a site of C in 4H-SiC"], "method": "Every value is calculated by DFT, and not measured, in the plane-wave PAW program VASP 6.6.1. The cell has 160 sites, on a lattice from r²SCAN in our DFT code, with one mean-value k-point, a cutoff of 410 eV and the PAW files Al_GW, C, P_GW and Si_GW. The start is the lowest state of this charge in an earlier search of many sites, shapes and spins, in r²SCAN and HSE06. Its relaxation is in the meta-GGA r²SCAN, as a closed shell. That state's bonds, charges and core levels are used to choose at most three atoms, within 5.5 Å of the defect. On that structure, r²SCAN, the screened hybrid HSE06 and the GGA PBEsol give each one's binding energy as the difference of two total energies (ΔSCF), without and with a whole core hole. Its electron leaves the cell, the valence electrons relax, and the atoms and the other core electrons are held. The hole has no spin, and there is no spin–orbit coupling. Such an energy holds a constant of the PAW file, so only its shift is given, from a reference in the same supercell. Our own code aligns each cell with the perfect one by its far atoms' core levels, and takes out the potential of a charged defect's images, as Kumagai and Oba's point charges (Phys. Rev. B 89, 195205) in the crystal's calculated static permittivity. Bader charges are from critic2, with the smooth valence density summed in the whole density's basins, so they can differ from all-electron ones. The warm-ups start from neutral atoms' density, which in a charged cell draws a harmless warning from VASP's mixer (BRMIX).", "definitions": "A positive shift is to a higher binding energy. It's that between two peaks of one sample, with one Fermi level, in the limit of few defects. A defect that moves the Fermi level also moves all the peaks together, which isn't counted. A charged defect's own potential is counted, with no screening by free carriers or by a nearby defect of the other sign. The initial-state part is from the Kohn–Sham core level in the ground state, and the screening part is the rest, which is negative where the electrons screen the hole better than at the reference. The final state is the one that an SCF with a closed shell reached, and there are no satellites, widths or intensities. Few atoms lie beside a dilute defect, so a shift doesn't show that its peak could be seen. A small v is a vacancy.", "lab_check": "This method missed its lab check, whose mark was a mean miss of 25%. On 36 shifts of a host's atom with one or two known bonds changed, r²SCAN's mean miss was 0.63 eV, or 56% of the measured shifts' mean size (59% in HSE06 and 52% in PBEsol). Of the 34 that were measured at 0.3 eV or more, it gave 33 the right sign and 1 almost no shift, but it gave the smaller shift of Si–H in silicon the wrong sign. All are lines of O, C, Si, Ge or As, so no metal's line was checked, and none was measured at a lone defect in a bulk crystal. They are of the same bond at a surface, at an interface or in a film, where its strain, screening and charge differ. Our shift was too large in 13 of the 14 where our defect was charged (mostly O–H), and too small in 15 of the 22 where it was neutral. On 6 shifts between two forms of a guest, mostly in heavily doped or implanted samples, r²SCAN's mean miss was 2.55 eV (89%), with every sign right. Most of that miss is from two shifts in SiO₂ between forms of opposite charge, which it made about 2.5 times too large.", "known_error": "In our tests in r²SCAN, a cell about twice as large moved 35 shifts at 16 charged defects by a mean 0.02 eV (1.5% of their mean size) and at most 0.08, and 12 shifts at 6 neutral ones by a mean 0.04 eV (6%) and at most 0.15, at a deep defect in silicon. A cutoff of 600 eV with harder PAW files for the light elements moved 20 shifts by a mean 0.01 eV (0.7%). Like atoms' core levels in the perfect cells differ by up to 0.04 eV, and mostly by under 0.01, so a shift of under 0.1 eV means little. Searching 61 defects again, with three times the random moves, found a lower state at 7 of their 183 stable charges (4%).", "notes": ["In our tests on a few gas molecules, the frozen core of this PAW file for P made P 2p shifts about 8% larger than all-electron ΔSCF's in PySCF.", "In our tests on a few gas molecules, the frozen core of this PAW file for Al put two Al 2p shifts a mean 0.15 eV (12%) off all-electron ΔSCF's in PySCF."], "lines": [{"line": "P 2p", "atom": "P1", "which": "the defect's own P", "neighbours_in_r²SCAN": "3 Si at 2.13 Å and 1 Al at 2.23 Å", "Bader_charge_in_r²SCAN_e": -2.05, "against": "the line of P_Si(+1) in the same crystal", "shift_eV": {"r²SCAN": -3.92, "HSE06": -3.98, "PBEsol": -3.67}, "agreement_between_methods": "The three methods agree on the sign. They span 0.31 eV, or 8% of their mean size.", "parts_in_r²SCAN_eV": {"initial_state": -3.87, "screening": -0.05}, "alignment_and_images_included_in_r²SCAN_eV": -0.29, "reference_sites_in_r²SCAN": [{"neighbours": "4 C at 1.82 Å", "Bader_charge_e": 2.33}]}, {"line": "Al 2p", "atom": "Al2", "which": "the defect's own Al", "neighbours_in_r²SCAN": "3 C at 1.94 Å and 1 P at 2.23 Å", "Bader_charge_in_r²SCAN_e": 2.29, "against": "the line of Al_Si(-1) in the same crystal", "shift_eV": {"r²SCAN": 0.5, "HSE06": 0.52, "PBEsol": 0.48}, "agreement_between_methods": "The three methods agree on the sign. They span 0.04 eV, or 8% of their mean size.", "parts_in_r²SCAN_eV": {"initial_state": 0.57, "screening": -0.07}, "alignment_and_images_included_in_r²SCAN_eV": 0.4, "reference_sites_in_r²SCAN": [{"neighbours": "4 C at 1.97 to 1.98 Å", "Bader_charge_e": 2.29}]}, {"line": "C 1s", "atom": "C3", "which": "the C whose bonds the defect changes most, or one of several such, which is on or near a site of its own, 1.9 Å from the nearest part of the defect", "neighbours_in_r²SCAN": "3 Si at 1.85 Å and 1 Al at 1.94 Å", "Bader_charge_in_r²SCAN_e": -2.79, "against": "the line of C on the same kind of site in the perfect crystal", "shift_eV": {"r²SCAN": -0.68, "HSE06": -0.68, "PBEsol": -0.63}, "shift_from_the_mean_line_of_all_its_sites_eV": {"r²SCAN": -0.7, "HSE06": -0.7, "PBEsol": -0.66}, "agreement_between_methods": "The three methods agree on the sign. They span 0.05 eV, or 8% of their mean size.", "parts_in_r²SCAN_eV": {"initial_state": -0.69, "screening": 0.01}, "alignment_and_images_included_in_r²SCAN_eV": 0.05, "reference_sites_in_r²SCAN": [{"is_this_atom's": true, "share": 0.5, "neighbours": "4 Si at 1.88 to 1.90 Å", "Bader_charge_e": -2.73, "shift_from_the_mean_eV": -0.03}, {"share": 0.5, "neighbours": "4 Si at 1.89 Å", "Bader_charge_e": -2.73, "shift_from_the_mean_eV": 0.03}]}], "structure_in_r²SCAN": {"shape": "One P lies on a 4-fold site of C, with 3 Si at 2.13 Å and 1 Al at 2.23 Å. One Al lies 0.39 Å from a 4-fold site of Si, with 3 C at 1.94 Å and 1 P at 2.23 Å. Those two atoms are 2.23 Å apart. The site of C that holds P is of kind 2 of 2, which has 4 Si at 1.89 Å in the perfect crystal. The site of Si that holds Al is of kind 1 of 2, which has 4 C at 1.88 to 1.89 Å in the perfect crystal.", "largest_force_eV_per_Å": 0.02, "triplet_above_the_closed_shell_at_this_structure_and_k_point_eV": 2.95, "nearest_and_most_shifted_atoms": {"columns": "atom, x, y and z (Å from the defect's middle), Bader charge (e), and initial-state shift (eV; Al 2p, C 1s, P 2p and Si 2p) from its own site in the perfect crystal, or for one of the defect's own atoms from its reference", "rows": ["P1 -0.001 0.000 1.116 -2.05 -3.87", "Al2 0.001 0.000 -1.115 +2.29 +0.57", "C3 -1.656 0.952 -1.424 -2.79 -0.69", "C4 0.000 -1.911 -1.424 -2.79 -0.68", "C5 1.659 0.957 -1.422 -2.78 -0.66", "Si6 1.727 -0.993 1.870 +2.66 +0.00", "Si7 0.001 1.994 1.869 +2.66 +0.00", "Si8 -1.731 -0.999 1.865 +2.66 +0.01", "C9 0.000 0.000 -3.854 -2.74 +0.14", "Si10 1.581 0.912 -3.272 +2.74 -0.13", "Si11 0.000 -1.824 -3.273 +2.74 -0.14", "Si12 -1.581 0.910 -3.274 +2.74 -0.14", "Si13 -1.552 2.667 -0.747 +2.75 -0.11", "Si14 1.536 -2.678 -0.746 +2.75 -0.11", "Si15 1.555 2.671 -0.744 +2.75 -0.10", "Si16 -1.538 -2.682 -0.749 +2.75 -0.10", "Si17 0.000 0.000 4.298 +2.72 +0.26"]}, "references": {"Al_Si(-1)": "One Al lies on a 4-fold site of Si, with 4 C at 1.97 to 1.98 Å. The site of Si that holds Al is of kind 2 of 2, which has 4 C at 1.89 to 1.90 Å in the perfect crystal.", "P_Si(+1)": "One P lies on a 4-fold site of Si, with 4 C at 1.82 Å. The site of Si that holds P is of kind 1 of 2, which has 4 C at 1.88 to 1.89 Å in the perfect crystal."}, "primitive_cell_Å": ["3.0779 0.0000 0.0000", "-1.5390 2.6655 0.0000", "0.0000 0.0000 10.0772"], "supercell_matrix": [[0, 4, 0], [2, -1, -1], [-5, -2, 0]], "nearest_image_Å": 12.3}, "run_times": ["r²SCAN relaxation in VASP, with core levels and a triplet's single point, 3 runs (160 atoms): 224 to 276 s each on 16 vCPUs (Intel Xeon).", "r²SCAN relaxation of the perfect cell in VASP, with core levels and Bader charges (160 atoms): 369 s on 16 vCPUs (AMD EPYC).", "r²SCAN single point in VASP, and its Bader charges in critic2, 4 runs (160 atoms): 228 to 369 s each on 16 vCPUs (AMD EPYC).", "r²SCAN single points without a core hole and with each, in VASP, from a semilocal warm-up, 4 runs (160 atoms): 296 to 764 s each on 16 vCPUs (AMD EPYC, Intel Xeon).", "HSE06 single point without a core hole, in VASP, from a semilocal warm-up, 4 runs (160 atoms): 537 to 800 s each on 16 vCPUs (AMD EPYC, Intel Xeon).", "HSE06 single point with a core hole, in VASP, from a semilocal warm-up, 7 runs (160 atoms): 485 to 755 s each on 16 vCPUs (AMD EPYC, Intel Xeon).", "PBEsol single points without a core hole and with each, in VASP, from a semilocal warm-up, 4 runs (160 atoms): 165 to 308 s each on 16 vCPUs (AMD EPYC, Intel Xeon).", "PBEsol single point without a core hole, in VASP, from a semilocal warm-up (160 atoms): 72 s on 16 vCPUs (AMD EPYC)."]}